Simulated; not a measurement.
{"material": "amorphous Ge₃₀Ga₁₅Se₅₅", "nominal_atomic_percent": {"Ga": 15.0, "Ge": 30.0, "Se": 55.0}, "how_its_cells_were_made": "A learned potential (a NEP) cooled 6 melts of about 100 atoms (starting temperature 1200 K) at 0.7 K/ps, under 0.3 GPa, and another, PET-MAD, annealed them. VASP, in r²SCAN+rVV10 without spin, then relaxed each glass's atoms and volume at 0 K. The melts were cooled under a load, which was chosen to bring six trial glasses near their measured densities. So fast a quench leaves more disorder than a real glass has, and the composition may really crystallise or unmix.", "cell": "Number 6 of 6. One cell's values scatter about the glass's.", "atoms_in_the_cell": {"Ga": 16, "Ge": 31, "Se": 57}, "structure": {"method": "A learned potential's quench, last relaxed in r²SCAN+rVV10 by our DFT code.", "cubic_cell_side_angstrom": 14.089, "positions_angstrom": {"Ga": [[13.01, 6.32, 13.31], [3.47, 1.44, 6.61], [3.47, 12.27, 1.14], [3.68, 4.63, 4.65], [7.94, 1.34, 11.84], [4.46, 8.34, 9.82], [4.49, 1.31, 10.29], [5.58, 12.36, 6.27], [10.15, 13.16, 1.78], [12.4, 10.28, 9.44], [13.05, 9.35, 5.82], [7.13, 0.31, 8.07], [1.45, 2.29, 9.9], [1.4, 9.71, 11.35], [4.15, 4.89, 8.69], [7.43, 7.09, 8.15]], "Ge": [[1.68, 13.23, 11.58], [2.55, 6.37, 1.26], [6.46, 4.84, 2.83], [7.46, 7.98, 11.67], [6.61, 10.95, 2.88], [11.96, 12.37, 7.02], [8.3, 7.11, 1.96], [9.13, 10.46, 0.25], [5.08, 11.38, 12.19], [13.02, 3.16, 13.81], [7.76, 10.64, 8.96], [12.73, 7.51, 2.64], [4.86, 14.0, 12.29], [11.22, 14.0, 10.81], [2.98, 12.9, 4.05], [10.71, 6.09, 2.31], [1.12, 5.96, 10.81], [1.28, 11.47, 8.07], [12.06, 12.05, 12.43], [12.83, 0.02, 4.2], [4.98, 8.11, 3.22], [11.98, 1.89, 2.77], [12.27, 3.93, 10.23], [7.43, 4.7, 13.29], [6.91, 5.02, 5.43], [0.79, 7.14, 3.88], [11.2, 2.85, 6.55], [11.02, 4.03, 3.61], [10.9, 6.19, 7.26], [8.58, 13.86, 4.89], [11.53, 2.21, 12.01]], "Se": [[6.32, 1.22, 13.57], [6.73, 1.97, 9.73], [4.85, 6.64, 5.3], [8.73, 6.84, 6.06], [10.34, 3.9, 8.58], [5.99, 9.02, 8.02], [11.2, 10.03, 11.45], [8.01, 3.77, 1.36], [1.63, 4.95, 3.37], [0.43, 11.44, 12.82], [0.57, 7.61, 6.16], [5.93, 12.4, 8.72], [5.13, 6.4, 1.36], [3.45, 3.53, 10.71], [11.53, 11.49, 0.67], [4.91, 13.39, 2.75], [1.98, 0.77, 4.89], [7.29, 10.44, 11.56], [0.72, 4.67, 13.28], [5.73, 0.77, 6.06], [11.27, 4.92, 0.22], [4.84, 3.1, 3.31], [12.36, 4.78, 5.54], [9.0, 7.58, 9.91], [3.55, 10.59, 10.41], [11.91, 9.4, 3.76], [2.91, 6.92, 8.7], [14.01, 2.04, 1.5], [14.08, 3.72, 8.68], [10.71, 12.7, 4.11], [9.24, 3.36, 11.96], [1.49, 12.02, 2.45], [13.26, 8.3, 0.46], [2.77, 0.48, 8.74], [3.58, 11.25, 5.66], [11.22, 9.7, 7.43], [9.01, 13.35, 11.59], [9.36, 2.92, 5.03], [2.93, 3.78, 6.82], [2.92, 14.08, 13.68], [8.82, 9.43, 2.49], [1.89, 7.7, 12.44], [12.8, 1.13, 6.46], [2.46, 8.51, 2.74], [13.31, 12.57, 9.19], [6.51, 4.92, 8.39], [4.44, 10.33, 0.1], [10.33, 1.33, 1.15], [5.32, 7.12, 11.68], [7.56, 11.47, 5.25], [12.46, 6.35, 10.87], [0.05, 11.53, 5.88], [0.44, 9.18, 9.19], [8.78, 7.03, 13.46], [9.32, 0.05, 7.31], [0.28, 1.18, 11.66], [7.88, 12.49, 1.22]]}}, "density": {"method": "The volume that VASP's r²SCAN+rVV10 gave after the learned potential's quench.", "known_error": "It was about 4% under the measured density in 32 chalcogenide glasses and films.", "g_per_cm3": 4.67}, "thermal_conductivity": {"method": "Calculated by the harmonic theory of Allen and Feldman, in r²SCAN+rVV10 without spin, by our plane-wave PAW DFT code. That relaxed the cell's atoms again at its volume, to 0.003 eV/Å, and found its force constants by perturbation theory, at 420 eV and Γ. They were interpolated to 4×4×4 wavevectors, with the long-ranged forces of the Born charges. A mode's diffusivity sums its couplings to the others by the heat flux, and we gave that sum's delta function a Gaussian's standard deviation of 0.43 meV, which is four spacings of the lower half of the modes. The modes have Bose–Einstein statistics, and the structure is frozen at every temperature. Anharmonicity, the long free paths of sound waves, any electrons' heat and a film's interfaces are left out.", "known_error": "It usually reads low, and it failed its check on changes. For about 35 chalcogenide glasses and films at room temperature, it gave a median of about 0.75 of the measured value, and 0.6 to 1.15 for eight in ten. Most bulk selenides read about 0.7, as did Ge₂Sb₂Te₅, the best-measured film, while one laboratory's films and two Te-rich glasses mostly read high. It followed the changes among bulk Ge–Ga–Se glasses, but among like tellurides it did worse than assuming none. Other temperatures are unchecked, and many such glasses soften or crystallise below 600 K.", "at_300_k_w_per_m_k": 0.202, "along_x_y_and_z_at_300_k_w_per_m_k": [0.181, 0.2, 0.224], "by_temperature_w_per_m_k": {"100 K": 0.174, "150 K": 0.19, "200 K": 0.196, "250 K": 0.2, "300 K": 0.202, "400 K": 0.204, "500 K": 0.205, "600 K": 0.205}}, "dielectric_response": {"method": "Perturbation theory in r²SCAN+rVV10 by our DFT code, on one shifted k-point, with the ions' part from the harmonic modes at Γ. One soft mode can dominate that part in a cell.", "known_error": "These weren't checked against measurements, and defect levels in a quenched cell's gap can inflate them. In 99 chalcogenide cells the electronic constant was a median 6% above that of a method in VASP, and the static one 9%. In this cell, the program warned that the k-points may be too few for this response.", "electronic_dielectric_constant": 8.82, "static_dielectric_constant": 14.9, "mean_born_charges_e": {"Ga": 2.51, "Ge": 2.09, "Se": -1.84}}, "run_times": ["r²SCAN+rVV10 relaxation, perturbation theory with a field and Allen–Feldman sums in our DFT code (104 atoms): 3,780 s on 16 vCPUs (AMD EPYC)."]}